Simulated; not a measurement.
{"formula": "Ba3Mo2O8", "space_group": "C2", "property": "Bader charges", "method": {"name": "r²SCAN+U (U = 2.7 eV on Mo), with Bader's analysis of the density", "program": "our DFT code", "known_error": "In our tests on over 100 crystals, our DFT code's and VASP's mean charges of an element differed by 0.01 e in the median, and by about 0.3 e at most, in perchlorates, where our DFT code's match a calculation with all the electrons."}, "notes": ["A Bader charge is not an oxidation state: in a salt it's usually smaller, and in an alloy it also counts how the atoms share the space.", "Our own script averages the atoms' charges, and gives any maximum of the density on a bond between two like atoms of a non-metal or metalloid to those atoms.", "The remaining notes are on the crystal's structure and ground state.", "The gap in r²SCAN+U may be too narrow, but a U on Mo or W can also open a gap in a crystal that is really a metal.", "r²SCAN+U can choose the wrong magnetic order, or give one to a crystal that really has none.", "A U can give moments to a compound with one d electron that really has none, as it does the metal SrVO₃, and VO₂, whose ions really pair.", "With a U, an order of the d orbitals can distort a crystal far more than it really does."], "values": {"mean_charges_e": {"Ba": 1.63, "Mo": 2.41, "O": -1.21}, "mean_basin_volumes_Å3": {"Ba": 23.6, "Mo": 12.4, "O": 15.5}}, "structure": {"cell": {"a": 10.433, "b": 5.952, "c": 7.898, "beta": 116.34}, "sites": [["Ba", "2a", 0, 0, 0], ["Ba", "4c", 0.2041, 0.9668, 0.6057], ["Mo", "4c", 0.0984, 0.4679, 0.7875], ["O", "4c", 0.0129, 0.7207, 0.298], ["O", "4c", 0.0341, 0.2411, 0.3117], ["O", "4c", 0.1926, 0.369, 0.0314], ["O", "4c", 0.2319, 0.4694, 0.6945]], "relaxed_in": "r²SCAN+U (U = 2.7 eV on Mo)", "starting_structure": "a calculated one from the Open Quantum Materials Database"}, "ground_state": {"method": "r²SCAN+U", "program": "our DFT code", "energy_above_hull_meV_per_atom": 73, "magnetic_order": "antiferromagnetic"}, "notes_on_the_results": {"notes": ["The remaining notes are on the crystal's structure and ground state.", "The crystal's relaxation began in space group R-3m with 13 atoms in the primitive cell, and didn't keep that symmetry."]}, "run_times": {"this_property": ["Our DFT code, r²SCAN+U single point with Bader charges (26 atoms, 98 k-points, spin-polarised): 1.9 min on 16 vCPUs (AMD EPYC)."]}}